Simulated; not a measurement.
{"property": "XPS core-level shifts at a defect", "host": "monoclinic HfO₂", "formula": "HfO2", "space_group": "P2_1/c", "defect": "In on a site of Hf next to an interstitial Cu", "symbol": "In_Hf–Cu_i(0)", "charge": 0, "series": ["Core-level shifts of Cu in monoclinic HfO₂", "Core-level shifts of In in monoclinic HfO₂", "Core-level shifts of the host's atoms around a guest on a site of Hf next to an interstitial Cu in monoclinic HfO₂"], "method": "Every value is calculated by DFT, and not measured, in the plane-wave PAW program VASP 6.6.1. The cell has 144 sites, on a lattice from r²SCAN in our DFT code, with one mean-value k-point, a cutoff of 410 eV, a finer grid for the density than usual and the PAW files Cu, Hf_sv_GW, In_d and O. The start is the lowest state of this charge in an earlier search of many sites, shapes and spins, in r²SCAN and HSE06. Its relaxation is in the meta-GGA r²SCAN, as a closed shell. That state's bonds, charges and core levels are used to choose at most three atoms, within 5.5 Å of the defect. On that structure, r²SCAN, the screened hybrid HSE06 and the GGA PBEsol give each one's binding energy as the difference of two total energies (ΔSCF), without and with a whole core hole. Its electron leaves the cell, the valence electrons relax, and the atoms and the other core electrons are held. The hole has no spin, and there is no spin–orbit coupling. Such an energy holds a constant of the PAW file, so only its shift is given, from a reference in the same supercell. Our own code aligns each cell with the perfect one by its far atoms' core levels, and takes out the potential of a charged defect's images, as Kumagai and Oba's point charges (Phys. Rev. B 89, 195205) in the crystal's calculated static permittivity. Bader charges are from critic2, with the smooth valence density summed in the whole density's basins, so they can differ from all-electron ones. The warm-ups start from neutral atoms' density, which in a charged cell draws a harmless warning from VASP's mixer (BRMIX).", "definitions": "A positive shift is to a higher binding energy. It's that between two peaks of one sample, with one Fermi level, in the limit of few defects. A defect that moves the Fermi level also moves all the peaks together, which isn't counted. A charged defect's own potential is counted, with no screening by free carriers or by a nearby defect of the other sign. The initial-state part is from the Kohn–Sham core level in the ground state, and the screening part is the rest, which is negative where the electrons screen the hole better than at the reference. The final state is the one that an SCF with a closed shell reached, and there are no satellites, widths or intensities. Few atoms lie beside a dilute defect, so a shift doesn't show that its peak could be seen. A small v is a vacancy.", "lab_check": "This method missed its lab check, whose mark was a mean miss of 25%. On 36 shifts of a host's atom with one or two known bonds changed, r²SCAN's mean miss was 0.63 eV, or 56% of the measured shifts' mean size (59% in HSE06 and 52% in PBEsol). Of the 34 that were measured at 0.3 eV or more, it gave 33 the right sign and 1 almost no shift, but it gave the smaller shift of Si–H in silicon the wrong sign. All are lines of O, C, Si, Ge or As, so no metal's line was checked, and none was measured at a lone defect in a bulk crystal. They are of the same bond at a surface, at an interface or in a film, where its strain, screening and charge differ. Our shift was too large in 13 of the 14 where our defect was charged (mostly O–H), and too small in 15 of the 22 where it was neutral. On 6 shifts between two forms of a guest, mostly in heavily doped or implanted samples, r²SCAN's mean miss was 2.55 eV (89%), with every sign right. Most of that miss is from two shifts in SiO₂ between forms of opposite charge, which it made about 2.5 times too large.", "known_error": "In our tests in r²SCAN, a cell about twice as large moved 35 shifts at 16 charged defects by a mean 0.02 eV (1.5% of their mean size) and at most 0.08, and 12 shifts at 6 neutral ones by a mean 0.04 eV (6%) and at most 0.15, at a deep defect in silicon. A cutoff of 600 eV with harder PAW files for the light elements moved 20 shifts by a mean 0.01 eV (0.7%). Like atoms' core levels in the perfect cells differ by up to 0.04 eV, and mostly by under 0.01, so a shift of under 0.1 eV means little. Searching 61 defects again, with three times the random moves, found a lower state at 7 of their 183 stable charges (4%).", "lines": [{"line": "Cu 2p", "atom": "Cu1", "which": "the defect's own Cu", "neighbours_in_r²SCAN": "5 O at 1.98 to 2.32 Å, 1 In at 2.46 Å and 2 Hf at 2.66 to 2.80 Å", "Bader_charge_in_r²SCAN_e": 0.66, "against": "the line of Cu_Hf(-3) in the same crystal", "shift_eV": {"r²SCAN": 2.57, "HSE06": 2.66, "PBEsol": 2.45}, "agreement_between_methods": "The three methods agree on the sign. They span 0.21 eV, or 8% of their mean size.", "parts_in_r²SCAN_eV": {"initial_state": 2.71, "screening": -0.14}, "alignment_and_images_included_in_r²SCAN_eV": 0.74, "reference_sites_in_r²SCAN": [{"neighbours": "4 O at 1.96 to 2.48 Å", "Bader_charge_e": 0.78}]}, {"line": "In 3d", "atom": "In2", "which": "the defect's own In", "neighbours_in_r²SCAN": "7 O at 2.13 to 2.47 Å and 1 Cu at 2.46 Å", "Bader_charge_in_r²SCAN_e": 1.96, "against": "the line of In_Hf(-1) in the same crystal", "shift_eV": {"r²SCAN": 0.32, "HSE06": 0.33, "PBEsol": 0.3}, "agreement_between_methods": "The three methods agree on the sign. They span 0.03 eV, or 9% of their mean size.", "parts_in_r²SCAN_eV": {"initial_state": 0.43, "screening": -0.11}, "alignment_and_images_included_in_r²SCAN_eV": 0.27, "reference_sites_in_r²SCAN": [{"neighbours": "7 O at 2.10 to 2.39 Å", "Bader_charge_e": 2.02}]}, {"line": "O 1s", "atom": "O5", "which": "the O whose bonds the defect changes most, or one of several such, which is on or near a site of its own, 2.1 Å from the nearest part of the defect", "neighbours_in_r²SCAN": "1 Cu at 2.05 Å, 3 Hf at 2.18 to 2.28 Å and 1 In at 2.31 Å", "Bader_charge_in_r²SCAN_e": -1.33, "against": "the line of O on the same kind of site in the perfect crystal", "shift_eV": {"r²SCAN": 0.08, "HSE06": 0.06, "PBEsol": 0.09}, "shift_from_the_mean_line_of_all_its_sites_eV": {"r²SCAN": 0.32, "HSE06": 0.32, "PBEsol": 0.33}, "agreement_between_methods": "The three methods agree that it's within 0.1 eV of zero. They span 0.03 eV.", "parts_in_r²SCAN_eV": {"initial_state": 0.32, "screening": -0.24}, "alignment_and_images_included_in_r²SCAN_eV": 0.09, "reference_sites_in_r²SCAN": [{"is_this_atom's": true, "share": 0.5, "neighbours": "4 Hf at 2.14 to 2.25 Å", "Bader_charge_e": -1.36, "shift_from_the_mean_eV": 0.24}, {"share": 0.5, "neighbours": "3 Hf at 2.04 to 2.14 Å", "Bader_charge_e": -1.3, "shift_from_the_mean_eV": -0.24}]}], "structure_in_r²SCAN": {"shape": "One Cu lies between the sites, with 5 O at 1.98 to 2.32 Å, 1 In at 2.46 Å and 2 Hf at 2.66 to 2.80 Å. One In lies on a 7-fold site of Hf, with 7 O at 2.13 to 2.47 Å and 1 Cu at 2.46 Å. Those two atoms are 2.46 Å apart.", "largest_force_eV_per_Å": 0.02, "triplet_above_the_closed_shell_at_this_structure_and_k_point_eV": 3.65, "nearest_and_most_shifted_atoms": {"columns": "atom, x, y and z (Å from the defect's middle), Bader charge (e), and initial-state shift (eV; Cu 2p, Hf 4f, In 3d and O 1s) from its own site in the perfect crystal, or for one of the defect's own atoms from its reference", "rows": ["Cu1 0.598 -0.257 -1.041 +0.66 +2.71", "In2 -0.598 0.257 1.041 +1.96 +0.43", "O3 1.164 0.927 -2.528 -1.29 +0.57", "O4 1.732 -1.801 -1.605 -1.30 +0.53", "O5 -1.160 -1.235 -0.631 -1.33 +0.32", "O6 0.264 0.926 2.870 -1.30 -0.13", "O7 -2.180 1.417 1.897 -1.35 -0.08", "O8 1.272 -0.861 1.096 -1.30 +0.02", "O9 0.660 1.754 0.079 -1.28 -0.01", "O10 -1.654 -1.354 2.063 -1.34 +0.05", "O11 -1.741 1.354 -0.859 -1.34 -0.31", "Hf12 2.945 -0.190 -2.286 +2.61 +0.10", "O13 -0.701 -1.323 -3.210 -1.37 +0.05", "Hf14 -0.089 -2.852 -1.822 +2.63 +0.04", "Hf15 -0.115 2.427 -1.777 +2.64 -0.01", "Hf16 -2.298 -0.173 -2.221 +2.65 -0.06", "O17 3.926 1.347 -3.444 -1.35 +0.14", "O18 4.442 -1.331 -3.232 -1.35 +0.12"]}, "references": {"Cu_Hf(-3)": "One Cu lies 0.73 Å from a 7-fold site of Hf, with 4 O at 1.96 to 2.48 Å.", "In_Hf(-1)": "One In lies on a 7-fold site of Hf, with 7 O at 2.10 to 2.39 Å."}, "primitive_cell_Å": ["5.1136 0.0000 -0.0068", "0.0000 5.1816 0.0000", "-0.8647 0.0000 5.2237"], "supercell_matrix": [[-1, 2, -1], [1, 2, 1], [2, -1, -1]], "nearest_image_Å": 12.4}, "run_times": ["r²SCAN relaxation in VASP, with core levels and a triplet's single point, 3 runs (144 to 145 atoms): 818 to 3,014 s each on 16 vCPUs (AMD EPYC, Intel Xeon).", "r²SCAN relaxation of the perfect cell in VASP, with core levels (144 atoms): 401 s on 16 vCPUs (AMD EPYC).", "r²SCAN single point in VASP, and its Bader charges in critic2, 4 runs (144 to 145 atoms): 358 to 543 s each on 16 vCPUs (AMD EPYC, Intel Xeon).", "r²SCAN single points without a core hole and with each, in VASP, from a semilocal warm-up, 4 runs (144 to 145 atoms): 432 to 2,204 s each on 16 vCPUs (AMD EPYC, Intel Xeon).", "HSE06 single point without a core hole, in VASP, from a semilocal warm-up, 4 runs (144 to 145 atoms): 1,545 to 2,414 s each on 16 vCPUs (AMD EPYC, Intel Xeon).", "HSE06 single point with a core hole, in VASP, from a semilocal warm-up, 7 runs (144 to 145 atoms): 1,078 to 2,159 s each on 16 vCPUs (AMD EPYC, Intel Xeon).", "PBEsol single points without a core hole and with each, in VASP, from a semilocal warm-up, 4 runs (144 to 145 atoms): 318 to 1,277 s each on 16 vCPUs (AMD EPYC).", "PBEsol single point without a core hole, in VASP, from a semilocal warm-up (144 atoms): 178 s on 16 vCPUs (AMD EPYC)."]}